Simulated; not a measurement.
{"formula": "SrCa8As6", "space_group": "R-3", "property": "point defect", "of": {"defect": "Sr vacancy"}, "method": {"name": "r²SCAN+rVV10 supercell at one k-point, searched from several starting structures in PBEsol, corrected for its size, and set against HSE06's band edges", "program": "VASP 6.6.1, with our DFT code for the band edges and the permittivity, and pydefect 0.10.1 for the correction"}, "notes": ["Charges from +2 to −2 were calculated, in a supercell of 60 atoms whose images lie 12.0 Å apart. There, at one mean-value k-point, away from Γ, VASP relaxed 16 defect structures with PBEsol, and then, with r²SCAN+rVV10, the best at each charge that the defect held. A relaxation stops, often at its first step in the second functional, once it is predicted to gain under 4 meV more in the first or 8 meV in the second, and that gain is counted. One that runs out of steps may have up to 50 meV left. The size correction (after Kumagai and Oba) uses a static permittivity of 12.7 to 16.7 by axis.", "Only the nearest neighbours are listed, so longer bonds may be left out.", "The remaining notes are on the crystal's structure and ground state.", "The gap in r²SCAN+rVV10 is typically 20 to 30% too narrow, by our tests."], "caution": "Some of these results are doubtful; see the notes after them.", "values": {"host_band_gap_eV": 2.05, "stable_charges": [0, -1, -2], "transition_levels": [{"charges": "0/-1", "above_valence_band_eV": 0.04, "below_conduction_band_eV": 2.01, "kind": "shallow acceptor"}, {"charges": "-1/-2", "above_valence_band_eV": 0.16, "below_conduction_band_eV": 1.89, "kind": "shallow acceptor"}], "formation_energy_with_fermi_level_at_valence_band_top_eV": {"0": 2.44, "-1": 2.48, "-2": 2.64}, "formation_energy_with_fermi_level_in_mid_gap_eV": 0.59, "growth_for_these_energies": {"favours_the_defect": "most", "chemical_potentials_from_elements_at_0_K_eV": {"Sr": -1.46}, "in_equilibrium_with": ["the phases into which the crystal would decompose, in its place", "solid Ca₃As₂ from our own calculations", "solid SrCa₂As₂ (structure by analogy)", "solid Ca₄As₃ from the Materials Project"]}, "opposite_growth": {"chemical_potentials_from_elements_at_0_K_eV": {"Sr": -0.55}, "in_equilibrium_with": ["the phases into which the crystal would decompose, in its place", "solid Ca₃As₂ from our own calculations", "solid SrCa₂As₂ (structure by analogy)", "solid Ca₅As₃ from the Materials Project"], "adds_to_formation_energy_eV": 0.91}}, "structure": {"cell": {"a": 8.282, "c": 21.805}, "sites": [["Sr", "3a", 0, 0, 0], ["Ca", "6c", 0, 0, 0.333], ["Ca", "18f", 0.0006, 0.335, 0.7816], ["As", "18f", 0.0008, 0.3375, 0.9224]], "relaxed_in": "r²SCAN+rVV10", "starting_structure": "a calculated one from the Alexandria database"}, "ground_state": {"method": "r²SCAN+rVV10", "program": "our DFT code", "energy_above_hull_meV_per_atom": 20, "magnetic_order": "none"}, "notes_on_the_results": {"notes": ["Aligned by the mean electrostatic potential, HSE06's valence-band top lies 0.16 eV below r²SCAN+rVV10's, and its conduction-band bottom 0.19 eV above r²SCAN+rVV10's, whose gap is 1.69 eV with the supercell's settings. Unless it is said below, a deep level stays put while those edges move, so its depth changes by that edge's shift.", "The level (0/−1) is shallow: no deeper state of its hole was found by a search that began in PBEsol, and a hydrogen-like model with a calculated band mass of 0.56 free-electron masses binds it by roughly 0.039 eV. The level (−1/−2) is shallow: no deeper state of its hole was found by a search that began in PBEsol, and a hydrogen-like model with a calculated band mass of 0.56 free-electron masses binds it by roughly 0.16 eV.", "At a charge of −2, one Ca atom nearby moves 1.0 Å towards the site, and then has 4 As at 2.86 to 3.03 Å and 1 Ca at 3.47 Å, while 5 other Ca atoms move 1.0 Å towards the site.", "At a charge of 0 it or the atoms near it can rearrange, but the best such structure that was found misses being stable by 0.77 eV where it comes nearest: one Ca atom nearby moves 1.4 Å towards the site, and then has 4 As at 2.83 to 3.00 Å and 1 Ca at 3.40 Å, while 2 other Ca atoms move 1.0 to 1.3 Å towards the site, and two As have formed a bond of 2.66 Å.", "These energies put the crystal 20 meV per atom above its competing phases of other formulas, which is within the functional's error, so it is taken as level with them, which narrows the chemical potentials' range or fixes them.", "At a charge of +2 at least one starting structure didn't settle, or rearranged the whole cell, and is left out. At a charge of 0 or above, the vacancy's holes can bond the anions around it in many ways. So further starting structures brought those anions together, or moved one towards the empty site. The most promising new structures, if any, were also relaxed in r²SCAN+rVV10, and count where it finds them clearly lower. A still lower one isn't ruled out.", "With the Fermi level at the valence-band top, the formation energy is 3.23 eV at a charge of +2 and 3.67 eV at +1. By these runs those charges are never stable, and in a larger cell the defect may not keep them.", "With the Fermi level less than 0.73 eV below the conduction-band bottom its energy is below zero, so it would form until it had pushed the Fermi level back."], "on_the_method": {"known_error": "This sort of defect wasn't checked systematically, but donors' levels deeper than 0.1 eV were 0.4 eV from measured ones on average, and anion vacancies' 0.6 eV; formation energies were 0.5 eV off for Schottky and Frenkel pairs, nearly all in halides, and a like calculation of neutral oxygen vacancies was 0.8 eV off."}}, "run_times": {"this_property": ["Our DFT code, r²SCAN single point, 2 runs (15 atoms): 11 s (3×3×3 k-mesh) and 18 s (98 k-points) on 4 vCPUs (AMD EPYC).", "Our DFT code, r²SCAN single point with band energies, 2 runs (15 atoms, 3×3×3 k-mesh): 10 s (bands at 31 k-points) and 11 s (bands at 44 k-points) on 16 vCPUs (AMD EPYC).", "Our DFT code, r²SCAN single point with band energies (15 atoms, 3×3×3 k-mesh, bands at 7 k-points): 15 s on 4 vCPUs (AMD EPYC).", "Our DFT code, HSE06 single point with band energies (15 atoms, 3×3×3 k-mesh, bands at 4 k-points): 1.8 min on 16 vCPUs (AMD EPYC).", "Our DFT code, r²SCAN single point with band energies (15 atoms, 4×4×4 k-mesh, bands at 4 k-points): 9 s on 4 vCPUs (AMD EPYC).", "Our DFT code, r²SCAN DFPT Γ-point phonons, permittivity and Born charges with their ground state (15 atoms, 50 k-points, further k-points of its own for the field's response): 70 s on 16 vCPUs (Intel Xeon).", "pydefect, finite-size charge corrections, 15 runs: 2 to 4 s each on 4 vCPUs, summing to 32 s.", "Its runs, timed or not, include those on the perfect crystal, and any on an element, but not those behind its hull of competing phases."]}}